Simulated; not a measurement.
{"formula": "PaSn4S7", "space_group": "Cm", "property": "Bader charges", "method": {"name": "r²SCAN+rVV10, with Bader's analysis of the density", "program": "our DFT code", "known_error": "In our tests on over 100 crystals, our DFT code's and VASP's mean charges of an element differed by 0.01 e in the median, and by about 0.3 e at most, in perchlorates, where our DFT code's match a calculation with all the electrons."}, "notes": ["Sites are numbered by element in the order of the structure's list, and are given only where an element's atoms differ by 0.05 e or more.", "A Bader charge is not an oxidation state: in a salt it's usually smaller, and in an alloy it also counts how the atoms share the space.", "Our own script averages the atoms' charges, and gives any maximum of the density on a bond between two like atoms of a non-metal or metalloid to those atoms.", "Electrons between the atoms, as in an electride, count as an atom's unless the density has a maximum there.", "The values leave out spin–orbit coupling.", "The remaining notes are on the crystal's structure and ground state.", "Few compounds of Pa have been made, so a missing competing phase is likelier than usual."], "structure": {"cell": {"a": 12.702, "b": 4.013, "c": 12.608, "beta": 105.88}, "sites": [["Pa", "2a", 0, 0, 0], ["Sn", "2a", 0.107, 0, 0.4117], ["Sn", "2a", 0.2419, 0, 0.8304], ["Sn", "2a", 0.4396, 0, 0.574], ["Sn", "2a", 0.7861, 0, 0.2507], ["S", "2a", 0.0894, 0, 0.6093], ["S", "2a", 0.1274, 0, 0.2025], ["S", "2a", 0.3793, 0, 0.0431], ["S", "2a", 0.453, 0, 0.3672], ["S", "2a", 0.6141, 0, 0.9544], ["S", "2a", 0.7532, 0, 0.4461], ["S", "2a", 0.8667, 0, 0.7946]], "relaxed_in": "r²SCAN+rVV10", "starting_structure": "a calculated one from the Alexandria database"}, "values": {"mean_charges_e": {"Pa": 2.31, "Sn": 1.16, "S": -0.99}, "charges_of_unlike_sites_e": {"Sn1": 1.39, "Sn2": 1.1, "Sn3": 1.06, "Sn4": 1.1, "S1": -0.98, "S2": -1.02, "S3": -1.01, "S4": -0.98, "S5": -1.03, "S6": -0.96, "S7": -0.99}, "mean_basin_volumes_Å3": {"Pa": 18.9, "Sn": 22.8, "S": 28.4}}, "ground_state": {"method": "r²SCAN+rVV10", "program": "our DFT code", "energy_above_hull_meV_per_atom": 67, "magnetic_order": "none"}, "notes_on_the_results": {"notes": ["The remaining notes are on the crystal's structure and ground state.", "The ground state's Fermi level lies about 0.3 eV above a gap of about 0.5 eV, with 1 electron between them for every 12 atoms."]}, "run_times": {"this_property": ["Our DFT code, r²SCAN+rVV10 single point with Bader charges (12 atoms, 288 k-points): 30 s on 16 vCPUs (Intel Xeon)."]}}